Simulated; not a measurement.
{"formula": "CaNbIr", "space_group": "P4/nmm", "property": "Bader charges", "method": {"name": "r²SCAN, with Bader's analysis of the density", "program": "our DFT code", "known_error": "In our tests on over 100 crystals, our DFT code's and VASP's mean charges of an element differed by 0.01 e in the median, and by about 0.3 e at most, in perchlorates, where our DFT code's match a calculation with all the electrons."}, "notes": ["A Bader charge is not an oxidation state: in a salt it's usually smaller, and in an alloy it also counts how the atoms share the space.", "Our own script averages the atoms' charges, and gives any maximum of the density on a bond between two like atoms of a non-metal or metalloid to those atoms.", "Electrons between the atoms, as in an electride, count as an atom's unless the density has a maximum there.", "The values leave out spin–orbit coupling."], "structure": {"origin_choice": 2, "cell": {"a": 4.516, "c": 6.888}, "sites": [["Ca", "2c", 0.25, 0.25, 0.3638], ["Nb", "2a", 0.75, 0.25, 0], ["Ir", "2c", 0.25, 0.25, 0.825]], "relaxed_in": "r²SCAN", "starting_structure": "a calculated one from the Alexandria database"}, "values": {"mean_charges_e": {"Ca": 1.36, "Nb": 1.09, "Ir": -2.45}, "mean_basin_volumes_Å3": {"Ca": 16.0, "Nb": 16.4, "Ir": 37.9}}, "ground_state": {"method": "r²SCAN", "program": "our DFT code", "energy_above_hull_meV_per_atom": 16, "magnetic_order": "none"}, "run_times": {"this_property": ["Our DFT code, r²SCAN single point with Bader charges (6 atoms, 640 k-points): 12 s on 4 vCPUs (AMD EPYC)."]}}